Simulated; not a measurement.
{"title": "SiH₃CH₃(g) → SiH₃* + CH₃*, at an adatom and the nearest rest atom (bare Ge and bare Ge) on Ge(111)-2×2 with adatoms", "sort": "dissociative adsorption", "process": "epitaxy on Ge from the vapour, or its doping, pretreatment or contamination", "equation": "SiH₃CH₃(g) → SiH₃* + CH₃*", "surface": "Ge(111)-2×2 with adatoms: one adatom over a second-layer atom (the T4 site) and one rest atom in each 2×2 unit, as a model of the clean face's larger reconstruction. It is clean. The site is an adatom and the nearest rest atom (Ge and Ge), which are bare. In the equation, * marks a group on the surface.", "molecules": ["methylsilane"], "series": [{"series": "dissociative adsorption, as the reaction changes (crystal: Ge; face: (111)-2×2 with adatoms; cover of the other sites: none; at an adatom and the nearest rest atom (bare Ge and bare Ge))", "what_changes": "the reaction", "here": "SiH₃CH₃(g) → SiH₃* + CH₃*"}, {"series": "dissociative adsorption, as the crystal changes (reaction: SiH₃CH₃(g) → SiH₃* + CH₃*; face: (111)-2×2 with adatoms; cover of the other sites: none; site: an adatom and the nearest rest atom)", "what_changes": "the crystal", "here": "Ge, at an adatom and the nearest rest atom (bare Ge and bare Ge)"}], "method": {"slab": "The slab has 8 atomic layers, and was built at the bulk's r²SCAN+rVV10 lattice constants. Its lowest two layers are held, as is the underside's ending of H. The top's reconstruction and cover were chosen, and weren't tested against others. For this record DFT relaxed all but the 36 held atoms of the slab's 111 (Ge₉₉H₁₂), in a periodic cell of 13.86 by 13.86 Å at 60° (1.66 nm²) that is 30 Å high.", "dft": "Plane-wave PAW DFT in our DFT code, with a cutoff of 510 eV (around which the plane waves fade out), a 2×2 mesh of k-points shifted from Γ by 0.5 and 0.5 of a step, Gaussian smearing of 0.02 eV and a dipole correction. Each gas is one molecule in a box, at the same cutoff. Structures were converged on r²SCAN+rVV10's own forces, to 0.03 eV/Å unless a doubt says otherwise, by our optimiser, in which a learned potential only chooses the next point. Each energy is then a single point with a search for lower electronic states, magnetic ones included. The values in HSE06-D3(BJ), rev-vdW-DF2 and RPBE are such single points on r²SCAN+rVV10's structures, and not those methods' own minima or saddles. RPBE has no dispersion term, so can put a state that dispersion binds, as it does a large adsorbed molecule, far too high.", "search": "Paths were searched with the potential PET-MAD (PET-MAD-S 1.6, learned from r²SCAN without spin), with D3(BJ) added. From 4 choices of reacting atoms it relaxed 117 poses with the bonds half made, tried to climb from 17 of them to saddles, and drove the bonds from 10 other starts, and found 13 paths, repeats included. The choices were of these sorts: SiH₃ goes to the Ge adatom and CH₃ to the Ge rest atom; SiH₃ goes to the Ge rest atom and CH₃ to the Ge adatom. 5 of the lowest paths were then tried in DFT. The record gives one that runs downhill from the gas if there is one, and otherwise the lowest, preferring those without side reactions. Each saddle has a negative curvature in DFT, and was followed down on both sides. A lower path, or another reaction altogether, may exist. Any barrier between the gas and the path's start wasn't searched for in DFT.", "zero_point_terms": "They are harmonic, from the vibrations of 17 atoms at and around the reacting bonds, with all the others held. Each is for r²SCAN+rVV10's own states, and needn't suit a method whose value is between others.", "warnings": "The optimiser's points go through the program's interface for dynamics, which can warn of a trajectory's energy whenever the search jumps to an unrelated structure. A real change of electronic state at a given structure shows against its single point, and is then listed as a doubt."}, "known_errors": ["This sort of step missed our check against measurements. Against 3 measured activation energies of hydrides' and HCl's sticking on Si(001) and Ge(001), with zero-point terms added and the lowest of our mechanisms for each, r²SCAN+rVV10 was off by 0.33 eV on average (98% of their mean size), and too low in each. On the same structures the error was 0.26 eV (77%) in HSE06-D3(BJ), 0.21 eV (62%) in rev-vdW-DF2, 0.19 eV (57%) in RPBE. An apparent activation energy of sticking is only a rough measure of the saddle's energy from the gas.", "In 94 random steps of this kind, a second search with two to four times the tries found a path more than 0.1 eV lower, or one with no barrier, in 6, where barriers averaged 1.0 eV. Six slower ones hadn't ended, and neither search can find a mechanism that wasn't among its routes.", "On our structures, mostly of non-metals, VASP's single points repeated 133 of r²SCAN+rVV10's barriers to 0.008 eV on average (1% of their mean size), and 159 reaction energies to 0.012 eV (1%). A finer k-mesh moved such values by under 0.01 eV on average (under 1%), and by 0.17 eV at most.", "Energies are electronic ones, extrapolated to no smearing, with no zero-point, thermal or entropy terms and no spin–orbit coupling. They hold for this slab and coverage, and the slab's size wasn't varied for this case."], "reacting_bonds": {"site_and_mechanism": "SiH₃ goes to the Ge rest atom and CH₃ to the Ge adatom", "bonds_to_form": ["Si112–Ge3", "C113–Ge110"], "bonds_to_break": ["Si112–C113"]}, "outcome": "One saddle was found on the path.", "values": [{"quantity": "barrier", "definition": "The energy of the saddle less that of the adsorbed complex. The path itself starts 0.20 eV above the latter, and no barrier between those two was calculated.", "eV": {"r²SCAN+rVV10": 1.61, "HSE06-D3(BJ)": 1.62, "rev-vdW-DF2": 1.69, "RPBE": 1.74}, "agreement": "The slab's 3 methods with dispersion span 0.08 eV, or 5% of r²SCAN+rVV10's value.", "zero_point_term_to_add_eV": {"r²SCAN+rVV10": -0.03}}, {"quantity": "saddle's energy from the gas", "definition": "The energy of the saddle less that of the reactants apart. It's negative where the saddle lies below the gas's level.", "eV": {"r²SCAN+rVV10": 1.28, "HSE06-D3(BJ)": 1.16, "rev-vdW-DF2": 1.38, "RPBE": 1.93}, "agreement": "The slab's 3 methods with dispersion agree on the sign, and span 0.22 eV, or 17% of r²SCAN+rVV10's value. RPBE, without dispersion, has the same sign as r²SCAN+rVV10.", "zero_point_term_to_add_eV": {"r²SCAN+rVV10": -0.02}}, {"quantity": "reverse barrier", "definition": "The energy of the saddle less that of the path's end.", "eV": {"r²SCAN+rVV10": 2.15, "HSE06-D3(BJ)": 2.25, "rev-vdW-DF2": 1.92, "RPBE": 2.09}, "agreement": "The slab's 3 methods with dispersion span 0.33 eV, or 15% of r²SCAN+rVV10's value.", "zero_point_term_to_add_eV": {"r²SCAN+rVV10": -0.03}}, {"quantity": "largest rise", "definition": "Each method's own largest rise from one state to a later one, between the reactants and the products, among the states that it calculated. In r²SCAN+rVV10 it's from the adsorbed complex to the saddle.", "eV": {"r²SCAN+rVV10": 1.61, "HSE06-D3(BJ)": 1.62, "rev-vdW-DF2": 1.69, "RPBE": 1.93}, "agreement": "The slab's 3 methods with dispersion span 0.08 eV, or 5% of r²SCAN+rVV10's value.", "zero_point_term_to_add_eV": {"r²SCAN+rVV10": -0.03}}, {"quantity": "adsorption energy", "definition": "The energy of the adsorbed complex less that of the reactants apart. It's negative where the gas binds, before it reacts. Only places near the reacting sites were searched.", "eV": {"r²SCAN+rVV10": -0.33, "HSE06-D3(BJ)": -0.46, "rev-vdW-DF2": -0.31, "RPBE": 0.19}, "agreement": "The slab's 3 methods with dispersion agree on the sign, and span 0.15 eV, or 45% of r²SCAN+rVV10's value. RPBE, without dispersion, has the opposite sign to r²SCAN+rVV10.", "zero_point_term_to_add_eV": {"r²SCAN+rVV10": 0.02}}, {"quantity": "reaction energy", "definition": "The energy of the path's end less that of the reactants apart. It's negative where the step releases energy. The product is the minimum in which this path ends, and may not be the lowest.", "eV": {"r²SCAN+rVV10": -0.87, "HSE06-D3(BJ)": -1.09, "rev-vdW-DF2": -0.54, "RPBE": -0.16}, "agreement": "The slab's 3 methods with dispersion agree on the sign, and span 0.55 eV, or 63% of r²SCAN+rVV10's value. RPBE, without dispersion, has the same sign as r²SCAN+rVV10.", "zero_point_term_to_add_eV": {"r²SCAN+rVV10": 0.02}}], "rate_constants": {"about": "log₁₀ of rates in s⁻¹ over one saddle at one site, by harmonic transition-state theory. Each takes its method's energies, and r²SCAN+rVV10's quantum vibrations of the atoms that the zero-point terms cover, with those under 50 cm⁻¹ raised to that. The spread is that of the methods with dispersion. It isn't the whole error, since tunnelling, other paths, anharmonic motion and the other atoms' entropy are left out. None is given where a barrier is too low for the theory, or from a molecule that the method binds by under 3kT. They haven't been checked against measurements, and aren't rates of growth or etching.", "tables": [{"of": "From the gas over the saddle. It's for a free site and an ideal gas at 1 Torr, and holds while adsorbed molecules mostly desorb again. None is given where they would mostly fill the site.", "rates": [{"celsius": 300, "log10_per_second": {"r²SCAN+rVV10": -10.3, "HSE06-D3(BJ)": -9.2, "rev-vdW-DF2": -11.2, "RPBE": -16.0}, "spread_in_decades": 2.0}, {"celsius": 400, "log10_per_second": {"r²SCAN+rVV10": -8.5, "HSE06-D3(BJ)": -7.6, "rev-vdW-DF2": -9.3, "RPBE": -13.4}, "spread_in_decades": 1.7}, {"celsius": 500, "log10_per_second": {"r²SCAN+rVV10": -7.2, "HSE06-D3(BJ)": -6.4, "rev-vdW-DF2": -7.9, "RPBE": -11.5}, "spread_in_decades": 1.5}]}, {"of": "From the adsorbed complex over the saddle. The molecule can desorb instead, so this doesn't rank gases by how readily they react.", "rates": [{"celsius": 300, "log10_per_second": {"r²SCAN+rVV10": -3.0, "HSE06-D3(BJ)": -3.2, "rev-vdW-DF2": -3.8, "RPBE": null}, "spread_in_decades": 0.8}, {"celsius": 400, "log10_per_second": {"r²SCAN+rVV10": -1.0, "HSE06-D3(BJ)": -1.1, "rev-vdW-DF2": -1.6, "RPBE": null}, "spread_in_decades": 0.6}, {"celsius": 500, "log10_per_second": {"r²SCAN+rVV10": 0.5, "HSE06-D3(BJ)": 0.4, "rev-vdW-DF2": 0.0, "RPBE": null}, "spread_in_decades": 0.5}]}, {"of": "Backwards from the path's end over the saddle.", "rates": [{"celsius": 300, "log10_per_second": {"r²SCAN+rVV10": -6.9, "HSE06-D3(BJ)": -7.7, "rev-vdW-DF2": -4.9, "RPBE": -6.4}, "spread_in_decades": 2.8}, {"celsius": 400, "log10_per_second": {"r²SCAN+rVV10": -4.2, "HSE06-D3(BJ)": -4.8, "rev-vdW-DF2": -2.4, "RPBE": -3.7}, "spread_in_decades": 2.4}, {"celsius": 500, "log10_per_second": {"r²SCAN+rVV10": -2.1, "HSE06-D3(BJ)": -2.7, "rev-vdW-DF2": -0.6, "RPBE": -1.7}, "spread_in_decades": 2.1}]}]}, "states": {"about": "All of these are r²SCAN+rVV10's, unless a key names another method. An atom's number is its place in the cell, and a bonded neighbour is any atom within about 1.3 times the sum of the covalent radii, which at a saddle can be a mere contact. Energies count from the surface before the step, with any arriving gas far away. An imaginary wavenumber is from DFT's curvature along a direction that the optimiser's model gave, so its size is a lower limit. Stiff vibrations are the harmonic ones above 1300 cm⁻¹, of the atoms around the reacting bonds alone. Bader's charges are left out where their basins were doubtful, and on a slab with covalent bonds between like atoms, where their signs can mislead. Löwdin's are on another scale, and are too positive by the electrons that their orbitals miss, as their mean shows. A slab's gap and edges are those of the whole thin slab at its k-points, surface states and underside included, so they aren't the material's own. Those points omit Γ, so they can overstate even the slab's gap, and serve only to compare states. Where a molecule has no bound empty level, its LUMO is a state of its box. The dipole is the whole cell's, and is positive where its positive end is on top.", "in_order": [{"state": "the surface before the step", "is": "a minimum", "bonded_neighbours_Å": {"Ge3": "Ge14 2.48, Ge17 2.48, Ge15 2.48", "Ge110": "Ge16 2.59, Ge2 2.62, Ge4 2.63, Ge6 2.63"}, "loewdin_charges_e": {"Ge3": -0.09, "Ge110": 0.11, "mean of all atoms": 0.03}, "gap_eV": {"r²SCAN+rVV10": 0.6, "HSE06-D3(BJ)": 0.87}, "band_edges_from_the_vacuum_eV": {"r²SCAN+rVV10": {"highest_filled": -4.81, "lowest_empty": -4.21}, "HSE06-D3(BJ)": {"highest_filled": -4.88, "lowest_empty": -4.01}}, "dipole_e_Å": -0.26}, {"state": "the arriving gas", "is": "a molecule of SiCH₆", "lengths_Å": {"Si112–C113": 1.87}, "stiff_vibrations_per_cm": [1457, 1458, 2216, 2217, 2221, 3039, 3117, 3118], "bonded_neighbours_Å": {"Si112": "H119 1.48, H118 1.48, H117 1.48, C113 1.87", "C113": "H115 1.09, H116 1.09, H114 1.09, Si112 1.87"}, "loewdin_charges_e": {"Si112": 0.74, "C113": -0.77, "mean of all atoms": 0.04}, "homo_lumo_gap_eV": {"r²SCAN+rVV10": 8.06, "HSE06-D3(BJ)": 8.33}}, {"state": "the adsorbed complex", "is": "a minimum off the path, the lowest that was found with the gas whole, which may lie at another site", "energy_eV": -0.33, "lengths_Å": {"Si112–C113": 1.87, "H117–Ge10": 3.04, "H117–Ge12": 3.08}, "stiff_vibrations_per_cm": [1448, 1450, 2184, 2201, 2209, 3026, 3102, 3110], "bonded_neighbours_Å": {"Ge10": "Ge19 2.49, Ge22 2.50, Ge24 2.50, Ge111 2.63", "Ge12": "Ge23 2.49, Ge22 2.50, Ge14 2.50, Ge109 2.63", "Si112": "H119 1.49, H118 1.49, H117 1.49, C113 1.87", "C113": "H116 1.09, H114 1.09, H115 1.09, Si112 1.87", "H117": "Si112 1.49"}, "loewdin_charges_e": {"Ge10": 0.03, "Ge12": 0.03, "Si112": 0.71, "C113": -0.76, "H117": -0.12, "mean of all atoms": 0.03}, "gap_eV": {"r²SCAN+rVV10": 0.59, "HSE06-D3(BJ)": 0.86}, "dipole_e_Å": -0.2}, {"state": "the path's start", "is": "a minimum", "energy_eV": -0.12, "lengths_Å": {"Si112–Ge3": 3.84, "C113–Ge110": 3.78, "Si112–C113": 1.88}}, {"state": "the saddle", "is": "a saddle", "energy_eV": 1.28, "lengths_Å": {"Si112–Ge3": 2.64, "C113–Ge110": 2.35, "Si112–C113": 2.27}, "angles_deg": {"C113–Si112–Ge3": 152, "Si112–C113–Ge110": 84}, "imaginary_wavenumber_per_cm": 409, "stiff_vibrations_per_cm": [1427, 1438, 2113, 2186, 2214, 2944, 3035, 3106], "bonded_neighbours_Å": {"Ge3": "Ge14 2.45, Ge17 2.45, Ge15 2.46, Si112 2.64", "Ge110": "C113 2.35, Ge2 2.59, Ge6 2.60, Ge16 2.78, Ge4 2.79", "Si112": "H118 1.48, H117 1.48, H119 1.48, C113 2.27, Ge3 2.64", "C113": "H115 1.09, H114 1.09, H116 1.10, Si112 2.27, Ge110 2.35"}, "loewdin_charges_e": {"Ge3": -0.09, "Ge110": 0.21, "Si112": 0.58, "C113": -0.74, "mean of all atoms": 0.03}, "gap_eV": {"r²SCAN+rVV10": 0.55, "HSE06-D3(BJ)": 0.82}, "dipole_e_Å": 0.02}, {"state": "the path's end", "is": "a minimum", "energy_eV": -0.87, "lengths_Å": {"Si112–Ge3": 2.38, "C113–Ge110": 1.97, "Si112–C113": 4.75}, "stiff_vibrations_per_cm": [1440, 1443, 2189, 2199, 2204, 3037, 3134, 3135], "bonded_neighbours_Å": {"Ge3": "Si112 2.38, Ge15 2.43, Ge14 2.43, Ge17 2.43", "Ge110": "C113 1.97, Ge6 2.60, Ge4 2.60, Ge2 2.60, Ge16 2.91", "Si112": "H118 1.49, H117 1.49, H119 1.49, Ge3 2.38", "C113": "H116 1.09, H115 1.09, H114 1.09, Ge110 1.97"}, "loewdin_charges_e": {"Ge3": -0.03, "Ge110": 0.35, "Si112": 0.42, "C113": -0.68, "mean of all atoms": 0.03}, "gap_eV": {"r²SCAN+rVV10": 0.52, "HSE06-D3(BJ)": 0.78}, "dipole_e_Å": 0.0}]}, "structures": {"about": "Positions in Å of the reacting groups and the atoms that hold them, with the vacuum along +z. The slab is periodic in its plane, so two bonded atoms may be printed a cell apart. The minima and saddles are r²SCAN+rVV10's.", "the path's start": "Ge2 9.29 0.10 18.03; Ge3 5.74 2.00 18.76; Ge4 12.60 2.01 18.01; Ge6 9.29 3.92 18.03; Ge14 6.84 0.16 17.51; Ge15 3.62 2.01 17.48; Ge16 10.38 2.02 16.86; Ge17 6.84 3.86 17.51; Ge110 10.42 2.01 19.45; Si112 7.71 1.93 22.05; C113 9.29 1.91 23.06; H114 9.91 1.04 22.83; H115 9.90 2.80 22.87; H116 9.08 1.89 24.13; H117 7.62 0.72 21.19; H118 6.51 1.96 22.93; H119 7.67 3.13 21.17", "the saddle": "Ge2 9.30 0.14 18.02; Ge3 5.81 2.00 18.51; Ge4 12.51 2.00 18.13; Ge6 9.29 3.88 18.03; Ge14 6.88 0.09 17.41; Ge15 3.55 2.01 17.54; Ge16 10.41 2.01 16.85; Ge17 6.88 3.92 17.41; Ge110 10.15 2.00 19.61; Si112 7.27 2.00 20.71; C113 9.28 1.98 21.79; H114 9.85 1.07 22.00; H115 9.86 2.87 22.03; H116 8.49 1.97 22.56; H117 7.61 0.61 20.30; H118 6.34 2.00 21.87; H119 7.62 3.38 20.30", "the path's end": "Ge2 9.39 0.20 18.13; Ge3 5.77 2.00 18.22; Ge4 12.46 2.00 18.12; Ge6 9.38 3.81 18.13; Ge14 6.97 0.02 17.47; Ge15 3.47 2.01 17.44; Ge16 10.39 2.01 16.79; Ge17 6.96 3.98 17.47; Ge110 10.40 2.01 19.70; Si112 5.77 1.99 20.60; C113 10.40 2.00 21.66; H114 10.96 1.14 22.02; H115 10.87 2.92 22.02; H116 9.37 1.95 22.03; H117 6.00 0.61 21.11; H118 4.46 2.48 21.12; H119 6.85 2.87 21.11"}, "run_times": ["relaxations with the learned potential PET-MAD and D3(BJ) (111 atoms): 57 s on 8 vCPUs (AMD EPYC).", "search for the step's paths with the learned potential PET-MAD and D3(BJ) (119 atoms): 2,438 s on 16 vCPUs (AMD EPYC).", "r²SCAN+rVV10 relaxation in our DFT code, with the learned potential PET-MAD choosing the steps, 4 runs (111 to 119 atoms): 97 to 670 s each on 16 vCPUs (AMD EPYC, Intel Xeon).", "r²SCAN+rVV10 single point in our DFT code, with a search for lower electronic states, 7 runs (111 to 119 atoms): 331 to 699 s each on 16 vCPUs (AMD EPYC).", "r²SCAN+rVV10 relaxation of a molecule in our DFT code, with the learned potential PET-MAD choosing the steps (8 atoms): 19 s on 8 vCPUs (AMD EPYC).", "r²SCAN+rVV10 single point of a molecule in our DFT code, with a search for lower electronic states (8 atoms): 18 s on 8 vCPUs (AMD EPYC).", "r²SCAN+rVV10 search for saddles and their ends in our DFT code, with the learned potential PET-MAD choosing the steps (119 atoms): 3,001 s on 16 vCPUs (AMD EPYC).", "rev-vdW-DF2 single point of a molecule in our DFT code, with a search for lower electronic states (8 atoms): 14 s on 8 vCPUs (AMD EPYC).", "RPBE single point of a molecule in our DFT code, with a search for lower electronic states (8 atoms): 9 s on 8 vCPUs (AMD EPYC).", "HSE06-D3(BJ) single point of a molecule in our DFT code, with a search for lower electronic states (8 atoms): 14 s on 8 vCPUs (AMD EPYC).", "rev-vdW-DF2 single point in our DFT code, with a search for lower electronic states (111 atoms): 1,041 s on 16 vCPUs (Intel Xeon).", "RPBE single point in our DFT code, with a search for lower electronic states (111 atoms): 260 s on 16 vCPUs (AMD EPYC).", "HSE06-D3(BJ) single point in our DFT code, with a search for lower electronic states (111 atoms): 1,882 s on 32 vCPUs (Intel Xeon).", "rev-vdW-DF2 single points on 3 structures in our DFT code, with a search for lower electronic states (119 atoms): 948 s on 16 vCPUs (AMD EPYC).", "RPBE single points on 3 structures in our DFT code, with a search for lower electronic states (119 atoms): 1,134 s on 16 vCPUs (AMD EPYC).", "HSE06-D3(BJ) single points on 3 structures in our DFT code, with a search for lower electronic states (119 atoms): 120 s on one H100.", "r²SCAN+rVV10 force constants by finite differences in our DFT code, 4 runs (111 to 119 atoms): 1,346 to 6,315 s each on 16 vCPUs (AMD EPYC, AMD EPYC 9755, Intel Xeon).", "r²SCAN+rVV10 force constants by finite differences in our DFT code (8 atoms): 98 s on 8 vCPUs (AMD EPYC)."]}